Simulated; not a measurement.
{"material": "amorphous SiO₂/largely crystalline HfO₂ with an oxide layer of 75% Y and 25% Gd", "family": "dipole layers between amorphous silica and largely crystalline hafnia", "design": {"dopant": "Y", "codopant": "Gd", "share": 25}, "added_cations_1e14_per_cm2": {"Gd": 1.81, "Y": 5.44}, "method": "Learned potentials made this structure. NEP89 quenched the two films, and PET-MAD relaxed them, and then, with every mass set to 25 u, melted the middle of the stack at 5000 K, held it at 3200 K for 4.5 ps, cooled it to 1400 K in 9 ps and then to 100 K, and relaxed it. r²SCAN in VASP at 420 eV (PAW, Γ point, dipole correction) then relaxed it for up to 12 steps, towards 0.12 eV/Å. Atoms tagged 0 stayed where the potentials put them, and those tagged 2 moved as one body. A threshold shift is the vacuum step of a blank, which is the same stack with a layer of HfO₂, less this stack's. The learned potential is poor for open 4f shells, so it melted Y in place of Gd, and only the DFT relaxation tells the two apart. There Gd is trivalent, with its 4f electrons held in the core, so their levels are left out of the gap. Our DFT code has no PAW file of Eu, Gd or Yb with 4f in the core, so VASP calculated these cells. The undoped ones are our DFT code's.", "check_against_measurements": "This method missed its check: for six elements, differences between mean shifts were 0.32 V off, where 0.25 was allowed and predicting no change gives 0.44. That supports a large change's direction, and not its size. The other quantities are unchecked. Measured with Gd alone, in other stacks: about −0.35 V from a cap of unknown dose, though +0.11 V without the gate's silicon overlayer (Caraveo-Frescas et al., Applied Physics Letters, 2012). Measured with Y alone, in other stacks: −0.14 V for 0.1 nm of its oxide, and −0.22 V for 0.7 nm (Zheng et al., IEEE Transactions on Electron Devices, 2022).", "limits": "There is no silicon channel, gate metal or fixed charge, and the layer was put at the interface by hand. The potentials have no explicit long-range electrostatics. PET-MAD's energies favour large dipoles more than r²SCAN's do, so it probably exaggerates differences between layers. The slab's free faces can set its gap. The melt's height is fixed by an assumed volume for each oxide, which the added thickness mostly repeats.", "note": "This is one small glass. Its step scatters from glass to glass by 0.6 to 1.2 V, depending on the layer, so only the mean of many is a prediction. A state's shares are of its weight inside VASP's PAW spheres, and another division would give other shares.", "zero_of_the_shifts": "The blank only adds HfO₂ to HfO₂, which should shift nothing, yet its vacuum step lies 0.26 ± 0.05 V from that of the stack with no layer, for an unknown cause. So the zero of these shifts is unsure by about that much, and those from the blank were mostly more negative than the measured ones.", "threshold_shift_of_all_cells_V": {"mean": -0.417, "standard_error": 0.066, "cells": 128, "mean_from_the_stack_with_no_layer": -0.152}, "r2SCAN": {"vacuum_step_hafnia_less_silica_eV": -0.867, "slab_gap_eV": 4.237, "highest_filled_state_shares": {"O": 0.96, "Si": 0.0, "Hf": 0.01, "Y": 0.03, "Gd": 0.0}, "lowest_empty_state_shares": {"O": 0.15, "Si": 0.0, "Hf": 0.83, "Y": 0.03, "Gd": 0.0}, "threshold_shift_V": 0.071, "largest_force_left_eV_per_angstrom": 0.114, "dopants": {"Gd": {"effective_coordination_number": 4.93, "oxygen_bond_angstrom": 2.258, "share_of_its_oxygens_on_Si": 0.36, "share_of_its_oxygens_on_Hf": 0.64}, "Y": {"effective_coordination_number": 5.15, "oxygen_bond_angstrom": 2.269, "share_of_its_oxygens_on_Si": 0.34, "share_of_its_oxygens_on_Hf": 0.66}}, "Si_O_Si_bridges": 42, "oxygens_on_one_Si": 12, "O_O_bonds": 0}, "structure_from_the_learned_potentials": {"cell_angstrom": [10.5, 10.5, 29.0], "elements": "O Si O O Si O O O Si O O O Si Si O O Si O O Si Si Si O O O O O O O Si Si O O Si O Si Si O Si O O O O O O O Si O O Si O Si O Si O Si O O O Si O O O Si O O Si Si O O O O O O Hf O O Hf O Hf O Hf O O Hf O O O O O O Hf O O Hf Hf O O Hf O Hf O O O O O O Hf Hf Hf O Hf O Hf Hf O Hf O O O O Hf O O O Hf Hf O O Hf O O O Hf O O Hf O O O Hf O O O O Y O Gd Gd O O O O Y O Y O Y Y O Y O O O", "tags": "11101001111001111000000001101101110011010000100011111010011010010000101122212222121121212211212111112211211111222112112211221221122212111222122111111111111111111111", "positions_angstrom": [[2.974, 8.204, 12.514], [1.797, 8.667, 11.514], [5.944, 6.114, 9.052], [5.727, 4.44, 7.243], [5.84, 8.191, 11.08], [9.86, 3.636, 5.844], [4.069, 10.345, 7.582], [7.198, 7.93, 10.242], [9.161, 3.716, 12.961], [6.82, 3.766, 9.549], [5.664, 7.464, 12.538], [3.89, 1.062, 5.24], [5.192, 7.603, 6.028], [5.808, 0.926, 10.987], [1.111, 5.061, 10.306], [3.196, 5.848, 9.099], [1.643, 6.281, 9.304], [2.062, 2.992, 5.592], [9.553, 6.292, 6.002], [6.739, 4.906, 8.401], [4.602, 10.347, 6.037], [10.162, 10.208, 6.47], [0.714, 2.523, 7.78], [4.682, 3.587, 5.156], [3.867, 2.398, 7.498], [8.648, 7.587, 12.535], [8.713, 4.989, 17.927], [0.279, 1.008, 5.672], [8.946, 2.323, 9.177], [8.381, 8.567, 9.315], [3.622, 2.554, 5.879], [2.274, 10.294, 11.427], [4.662, 1.559, 11.936], [9.36, 8.913, 12.034], [6.201, 0.14, 6.205], [4.479, 6.776, 8.871], [1.431, 6.407, 16.362], [0.49, 1.31, 10.229], [4.22, 1.172, 8.524], [2.973, 1.254, 9.501], [7.399, 4.626, 5.268], [4.439, 8.884, 5.33], [8.222, 4.952, 7.715], [5.248, 6.187, 5.233], [5.547, 1.121, 9.39], [1.017, 6.368, 7.709], [5.783, 4.693, 5.651], [9.318, 7.638, 8.337], [2.708, 4.877, 12.537], [1.494, 4.224, 11.679], [2.901, 6.718, 15.658], [2.002, 1.254, 10.737], [8.748, 10.218, 12.712], [8.778, 4.847, 6.168], [5.701, 9.826, 11.396], [7.301, 9.563, 6.707], [8.658, 9.953, 5.928], [2.182, 2.682, 11.537], [1.617, 7.714, 10.158], [10.303, 7.266, 7.093], [7.242, 1.623, 11.134], [10.142, 0.188, 8.024], [4.367, 7.405, 7.398], [7.917, 2.859, 10.314], [7.586, 9.566, 8.31], [0.325, 8.695, 6.439], [10.347, 1.604, 8.791], [0.586, 2.57, 6.164], [8.539, 3.794, 11.462], [6.732, 8.081, 6.305], [9.36, 9.206, 10.406], [4.57, 7.877, 10.082], [8.876, 9.425, 21.83], [5.376, 6.702, 22.029], [1.877, 8.176, 23.415], [5.849, 6.574, 16.111], [3.618, 1.78, 23.839], [0.123, 0.34, 22.309], [5.369, 4.172, 21.833], [0.123, 5.588, 22.316], [3.943, 2.912, 19.468], [5.378, 8.175, 23.42], [7.306, 1.033, 16.359], [7.372, 2.872, 19.392], [7.124, 0.338, 22.316], [3.308, 5.546, 20.214], [7.122, 1.778, 23.844], [7.199, 10.251, 20.072], [0.126, 9.471, 23.782], [1.874, 6.701, 22.027], [10.056, 2.75, 16.406], [5.389, 0.72, 16.023], [1.873, 1.452, 22.023], [9.94, 10.402, 15.401], [8.87, 2.924, 23.42], [1.85, 10.006, 19.389], [3.651, 0.036, 20.209], [8.669, 4.939, 13.925], [8.159, 0.509, 14.395], [4.581, 2.577, 15.843], [1.871, 2.924, 23.416], [7.129, 9.471, 23.792], [10.296, 2.918, 19.265], [0.609, 7.806, 16.501], [3.626, 7.032, 23.839], [5.088, 10.196, 17.767], [9.329, 10.205, 17.96], [5.505, 4.374, 16.042], [9.292, 8.687, 16.5], [5.391, 9.521, 19.602], [0.123, 1.777, 23.84], [3.624, 5.588, 22.314], [8.875, 6.702, 22.028], [9.258, 4.591, 15.929], [1.839, 6.803, 19.587], [8.873, 1.455, 22.027], [9.001, 4.305, 19.757], [6.056, 0.609, 14.096], [3.628, 9.474, 23.79], [0.127, 7.029, 23.843], [1.768, 5.78, 17.879], [9.142, 9.284, 19.719], [5.381, 9.422, 21.834], [5.374, 1.451, 22.03], [8.448, 7.907, 18.383], [8.877, 8.175, 23.417], [7.123, 5.587, 22.317], [0.472, 8.311, 19.645], [2.966, 8.312, 18.806], [3.623, 0.338, 22.313], [7.114, 4.22, 23.794], [1.88, 9.423, 21.829], [0.096, 0.231, 20.238], [5.37, 2.926, 23.418], [5.746, 7.759, 18.709], [7.156, 5.461, 20.133], [7.142, 6.431, 17.871], [8.865, 4.174, 21.836], [7.128, 7.028, 23.844], [1.871, 4.173, 21.833], [5.632, 3.848, 19.717], [0.116, 4.22, 23.79], [3.619, 4.223, 23.791], [0.241, 5.465, 20.208], [7.815, 8.976, 15.135], [1.955, 3.637, 19.651], [0.448, 8.722, 12.35], [8.705, 1.781, 17.88], [3.764, 6.475, 13.589], [0.625, 5.284, 15.561], [1.779, 0.502, 17.726], [4.954, 4.731, 14.121], [5.582, 4.889, 18.028], [3.815, 2.925, 13.428], [7.308, 3.877, 15.993], [4.302, 8.073, 16.933], [8.51, 6.656, 16.107], [4.066, 10.145, 13.258], [1.077, 1.19, 15.821], [8.913, 2.335, 13.751], [7.462, 6.998, 14.138], [4.342, 9.494, 15.302], [2.73, 1.222, 14.2], [0.254, 3.977, 12.652]]}, "structure_after_r2SCAN": {"cell_angstrom": [10.5, 10.5, 29.0], "elements": "O Si O O Si O O O Si O O O Si Si O O Si O O Si Si Si O O O O O O O Si Si O O Si O Si Si O Si O O O O O O O Si O O Si O Si O Si O Si O O O Si O O O Si O O Si Si O O O O O O Hf O O Hf O Hf O Hf O O Hf O O O O O O Hf O O Hf Hf O O Hf O Hf O O O O O O Hf Hf Hf O Hf O Hf Hf O Hf O O O O Hf O O O Hf Hf O O Hf O O O Hf O O Hf O O O Hf O O O O Y O Gd Gd O O O O Y O Y O Y Y O Y O O O", "tags": "11101001111001111000000001101101110011010000100011111010011010010000101122212222121121212211212111112211211111222112112211221221122212111222122111111111111111111111", "positions_angstrom": [[3.05, 8.22, 12.459], [1.855, 8.688, 11.491], [5.949, 6.122, 9.038], [5.727, 4.44, 7.243], [5.897, 8.238, 11.029], [9.86, 3.636, 5.844], [4.069, 10.345, 7.582], [7.249, 7.93, 10.215], [9.264, 3.739, 12.883], [6.828, 3.792, 9.567], [5.781, 7.573, 12.512], [3.89, 1.062, 5.24], [5.192, 7.603, 6.028], [5.877, 0.966, 10.915], [1.178, 5.075, 10.343], [3.206, 5.843, 9.088], [1.655, 6.284, 9.307], [2.062, 2.992, 5.592], [9.553, 6.292, 6.002], [6.739, 4.906, 8.401], [4.602, 10.347, 6.037], [10.162, 10.208, 6.47], [0.714, 2.523, 7.78], [4.682, 3.587, 5.156], [3.867, 2.398, 7.498], [8.785, 7.505, 12.396], [9.162, 5.133, 17.766], [0.279, 1.008, 5.672], [8.945, 2.338, 9.116], [8.414, 8.582, 9.295], [3.622, 2.554, 5.879], [2.308, 10.32, 11.425], [4.722, 1.592, 11.84], [9.428, 8.882, 11.95], [6.201, 0.14, 6.205], [4.479, 6.776, 8.871], [1.73, 6.595, 16.222], [0.502, 1.345, 10.23], [4.22, 1.172, 8.524], [2.973, 1.232, 9.484], [7.399, 4.626, 5.268], [4.439, 8.884, 5.33], [8.222, 4.952, 7.715], [5.248, 6.187, 5.233], [5.587, 1.165, 9.326], [1.017, 6.368, 7.709], [5.783, 4.693, 5.651], [9.318, 7.638, 8.337], [2.865, 4.854, 12.529], [1.616, 4.223, 11.696], [3.213, 6.873, 15.558], [2.021, 1.272, 10.734], [8.706, 10.152, 12.578], [8.778, 4.847, 6.168], [5.761, 9.869, 11.296], [7.301, 9.563, 6.707], [8.658, 9.953, 5.928], [2.258, 2.683, 11.521], [1.65, 7.733, 10.134], [10.303, 7.266, 7.093], [7.308, 1.656, 11.09], [10.142, 0.188, 8.024], [4.367, 7.405, 7.398], [7.97, 2.898, 10.281], [7.586, 9.566, 8.31], [0.325, 8.695, 6.439], [10.347, 1.604, 8.791], [0.586, 2.57, 6.164], [8.658, 3.847, 11.378], [6.732, 8.081, 6.305], [9.446, 9.212, 10.335], [4.602, 7.881, 10.076], [9.329, 9.526, 21.612], [5.83, 6.803, 21.811], [2.33, 8.277, 23.197], [6.197, 6.602, 15.977], [4.072, 1.882, 23.621], [0.576, 0.441, 22.091], [5.823, 4.274, 21.614], [0.576, 5.69, 22.098], [4.368, 3.009, 19.238], [5.832, 8.277, 23.202], [7.453, 1.054, 16.169], [7.766, 3.026, 19.214], [7.578, 0.439, 22.098], [3.755, 5.649, 20.001], [7.575, 1.879, 23.626], [7.632, 10.39, 19.874], [0.58, 9.572, 23.564], [2.328, 6.803, 21.809], [10.417, 2.894, 16.153], [5.52, 0.791, 15.881], [2.326, 1.553, 21.805], [10.094, 10.513, 15.174], [9.324, 3.026, 23.202], [2.3, 10.084, 19.215], [4.097, 0.137, 20.018], [8.811, 4.963, 13.862], [8.258, 0.535, 14.247], [4.866, 2.717, 15.752], [2.324, 3.025, 23.198], [7.583, 9.573, 23.574], [10.729, 3.035, 19.022], [0.897, 7.992, 16.31], [4.079, 7.133, 23.621], [5.436, 10.246, 17.608], [9.692, 10.386, 17.735], [5.926, 4.429, 15.925], [9.552, 8.812, 16.322], [5.832, 9.635, 19.434], [0.576, 1.878, 23.622], [4.077, 5.69, 22.096], [9.328, 6.804, 21.81], [9.614, 4.75, 15.784], [2.237, 6.908, 19.442], [9.326, 1.556, 21.809], [9.449, 4.38, 19.558], [6.148, 0.717, 13.953], [4.082, 9.575, 23.572], [0.581, 7.131, 23.625], [2.074, 5.95, 17.715], [9.587, 9.467, 19.494], [5.835, 9.524, 21.616], [5.828, 1.552, 21.812], [8.837, 8.058, 18.215], [9.33, 8.277, 23.199], [7.577, 5.688, 22.099], [0.884, 8.424, 19.441], [3.384, 8.385, 18.669], [4.077, 0.439, 22.095], [7.567, 4.321, 23.576], [2.334, 9.524, 21.611], [0.561, 0.343, 20.03], [5.824, 3.027, 23.2], [6.171, 7.862, 18.576], [7.602, 5.594, 19.917], [7.547, 6.534, 17.795], [9.318, 4.276, 21.618], [7.581, 7.129, 23.626], [2.324, 4.274, 21.615], [6.016, 3.968, 19.541], [0.569, 4.321, 23.572], [4.072, 4.324, 23.572], [0.67, 5.556, 20.022], [7.988, 9.032, 15.045], [2.365, 3.725, 19.44], [0.508, 8.766, 12.331], [8.9, 1.967, 17.54], [3.976, 6.501, 13.511], [0.936, 5.483, 15.382], [2.22, 0.549, 17.544], [5.299, 4.778, 14.013], [5.973, 5.007, 17.871], [4.098, 2.975, 13.409], [7.717, 3.842, 16.03], [4.694, 8.122, 16.821], [8.836, 6.762, 15.959], [4.182, 10.169, 13.18], [1.313, 1.199, 15.71], [8.945, 2.335, 13.584], [7.625, 7.053, 14.072], [4.563, 9.536, 15.197], [2.988, 1.278, 14.19], [0.368, 3.971, 12.657]]}, "run_times": ["melt and quench of 2 cells with the learned potential PET-MAD, 64 runs (164 atoms): 2,762 to 4,802 s each on 4 vCPUs (AMD EPYC, Intel Xeon).", "r²SCAN relaxation in VASP, 128 runs (164 atoms): 996 to 7,577 s each on 16 vCPUs (AMD EPYC, Intel Xeon).", "HSE06 single point in VASP, 4 runs (164 atoms): 1,537 to 2,194 s each on 16 vCPUs (AMD EPYC, Intel Xeon)."]}